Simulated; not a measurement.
{"formula": "YAl3(BO3)4", "space_group": "R32", "property": "relaxed structure and ground state", "method": {"name": "LDA", "program": "dft", "in_general": "The crystal is relaxed with density functional theory in a plane-wave PAW code, using LDA, the local density approximation, with spin. DFT starts from a learned potential's guess (PET-MAD or PET-OMat) where that lies near the starting structure, and from the starting structure too where the guess goes far. A few collinear magnetic orders are tried wherever a moment survives, and the relaxation keeps the starting symmetry unless such an order lowers it. All this is at 0 K, for perfectly ordered crystals, without zero-point energy, spin–orbit coupling, a Hubbard U or long-range dispersion forces.", "caveats": ["Its PAW files were made for PBE, and in tests two programs' LDA formation energies typically differed by 0.01 eV per atom, and by 0.02 in oxides."]}, "values": {"volume_Å3_per_atom": 8.74, "density_g_per_cm3": 3.85, "formation_energy_eV_per_atom": -3.191, "band_gap_eV": 5.41, "least_direct_gap_eV": 5.48, "magnetic_order": "none"}, "structure": {"cell": {"a": 9.227, "c": 7.115}, "sites": [["Y", "3a", 0, 0, 0], ["Al", "9d", 0.4443, 0, 0], ["B", "3b", 0, 0, 0.5], ["B", "9e", 0.5567, 0, 0.5], ["O", "9e", 0.149, 0, 0.5], ["O", "9e", 0.4082, 0, 0.5], ["O", "18f", 0.0332, 0.8167, 0.1876]], "relaxed_in": "LDA", "starting_structure": "a calculated one from the Materials Project", "before_relaxation": {"space_group": "R32", "cell": {"a": 9.365, "c": 7.312}, "sites": [["Y", "3a", 0, 0, 0], ["Al", "9d", 0.4448, 0, 0], ["B", "3b", 0, 0, 0.5], ["B", "9e", 0.5565, 0, 0.5], ["O", "9e", 0.1486, 0, 0.5], ["O", "9e", 0.4082, 0, 0.5], ["O", "18f", 0.0324, 0.8159, 0.1882]]}}, "notes_on_the_results": {"notes": ["Relaxed YAl₃(BO₃)₄: space group R32, 20 atoms in the primitive cell, 8.74 Å³ per atom, 3.85 g/cm³", "Neighbours: Y has 6 O at 2.29 Å [distorted YO₆ trigonal prism; 6 more O at 3.04 Å]. Al has 6 O (2 at 1.84, 2 at 1.90 and 2 at 1.91 Å) [AlO₆ octahedron, angles 78 to 98°]. B1 and B2 have 3 O at 1.36 to 1.37 Å. O1 and O2 have 1 B at 1.37 Å and 2 Al at 1.90 to 1.91 Å. O3 has 1 B at 1.36 Å, 1 Al at 1.84 Å (B–O–Al 134°) and 1 Y at 2.29 Å. The shortest Al–Al distance is 2.96 Å and Y–Al 3.60 Å.", "Formation energy: −3.191 eV per atom, from hcp Y (space group P6_3/mmc), fcc Al (space group Fm-3m), α-rhombohedral B (space group R-3m) and O₂ molecules.", "Magnetism: no moments survive from a start with parallel spins.", "Band gap (LDA): 5.41 eV, indirect, from the zone-boundary point k = (0, 1, 0.5) to a point near k = (0.02, 0, 0.58). The least direct gap is 5.48 eV, at a point near k = (0.14, 0, 0.57). Here k is in the reciprocal axes of the conventional cell."]}, "run_times": {"this_calculation": ["LDA single point, 2 runs (20 atoms): 6 s (208 k-points) and 8 s (4×4×4 k-mesh, spin-polarised) on 4 vCPUs (AMD EPYC).", "LDA relaxation (20 atoms, 4×4×4 k-mesh, 6 steps): 17 s on 4 vCPUs (AMD EPYC).", "LDA single point with band energies, 3 runs (20 atoms, 4×4×4 k-mesh): from 11 s (bands at 46 k-points) to 13 s (bands at 64 k-points) on 4 vCPUs, summing to 36 s.", "Together these used 4.5 vCPU-minutes."]}}